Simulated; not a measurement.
{"title": "A matched pair for the selective deposition of HfO₂: HfCl₄, with BuSH as the inhibitor, on Cu(111) and on fluorinated HfO₂", "precursor": "HfCl₄ [hafnium tetrachloride]", "inhibitor": "BuSH [butanethiol]", "co-reactant": "H₂O [water]", "series": ["Selective deposition: HfCl₄ [hafnium tetrachloride], after BuSH [butanethiol], on two surfaces. The first is bare Cu(111), and the second is each member in turn"], "method": "Plane-wave PAW DFT, on periodic slabs. Learned potentials quenched any glass and proposed the poses and paths, and r²SCAN+rVV10 refined the lowest, so it gives the structures, bond lengths and charges. The other functionals' energies are single points on those structures, with hybrids only where the slab has a gap. A lower pose or path may exist, and only a few sorts of first reaction were searched. On a layer those were up to three sorts at what is left of the surface, and one attack on the inhibitor.", "known_errors": "Such calculations failed our test of whether they predict a measured selectivity. A kinetic rule, which we fixed beforehand, turned their energies into a call of growth on one surface, on the other, or with no selectivity. It was right for 22 of 50 published cases (44%), where always saying “no selectivity” is right for 25. Of the 25 selective cases it got 6 and had 3 backwards, and it called 9 of the other 25 selective. Where all the functionals agreed it was right for 19 of 38. On 24 further cases it got 11, as does that same guess. This tests the slabs, the energies and that rule together, and says nothing of any one energy's accuracy. The simpler comparisons of rates that are given here weren't tested themselves, and neither they nor the methods' agreement should be read as a forecast of whether or where a film grows. Each surface is one small, ideal patch, which is taken to stay as it is. A rate is that of the most reactive site that was found, however scarce, so a face with few such sites can seem as reactive as one with many. Steps, grain boundaries, dirt, later reactions, the precursor's decomposition in the gas and the growth of nuclei are left out, so a ratio of first steps' rates isn't a film's selectivity. This method's transition states missed our check against measurements: r²SCAN+rVV10 put 18 of 19, mostly of small molecules on silicon and metals, lower against the gas than experiments do, and was off by 0.38 eV on average (76% of their mean size, or 3.7 decades in a rate at 250 °C), and rev-vdW-DF2 by 0.30 eV (59%). A second check judged r²SCAN+rVV10's mean errors by pass marks that we fixed beforehand. Its measurements are mostly of small molecules, and its desorptions mostly of weakly bound ones, near 200 K. The 55 free-energy barriers to desorption from metals were 22% off, mostly too high, which passes, but is no better than guessing one value for all (rev-vdW-DF2 was 30% off, mostly too low, and misses). Without Au and Ag r²SCAN+rVV10's error is 32%, which would miss. The 31 on bare oxides and graphite were 18% off, which passes (rev-vdW-DF2 was 29% off, and misses). The 20 prefactors of desorption were 1.5 decades off, mostly too high, which only just passes, but is no better than guessing one value for all. The 16 free-energy barriers to a first reaction on metals were 26% off, mostly too low, which misses (rev-vdW-DF2 was 26% off, mostly too low, and misses). The 14 free-energy barriers to a layer's decomposition on metals were 51% off, mostly too high, which misses, and is no better than guessing one value for all (rev-vdW-DF2 was 50% off, and misses). The worst was four times too high, in a perfect layer that left its fragments no free site, and 3 more layers gave no value. The 10 chances that a precursor reacts at a collision were 4.2 decades off, too high in 8, which misses, and is no better than guessing one value for all (rev-vdW-DF2 was 4.0 decades off, too high in 8, and misses). About half of those references are our estimates from the dose that saturates a face, whereas the calculation is for its best site. The 12 chances that H₂ or CH₄ reacts at a collision with a metal were 1.6 decades off, too high in 12, which passes (rev-vdW-DF2 was 1.0 decades off, too high in 10, and passes). The 43 full layers' densities were 27% off, which misses. On metals the outcome was right for 42 of 43 molecules that react on heating, and 18 of 27 that leave whole, which misses. Another 5 of its slowest cases hadn't ended. No rate was checked for a precursor of Mo, Ru or Hf, on a native oxide, or for any precursor on a layer. The fluorinated HfO₂ slab isn't in its lowest form. The values here count from the slab as it was prepared, unless they say otherwise.", "definitions": "Energies are electronic ones, in eV, with no zero-point term. A binding energy, a top and a reaction energy count from the surface and the molecule apart, and are negative where they lie lower. A reaction's top is its highest saddle, or what stands in for one, and its products may lie higher still. Its barrier is that top above the whole molecule's bound state, as it's given. No barrier was searched between that state and the gas or a path's start, so the desorption barrier is taken as the binding's size. A reaction's values are those of the site where its path was followed, and its product may lie lower at another. A table of the fastest reaction's rates takes each method's own fastest at each temperature. But on a layer each reaction's way in from the gas was followed too, and gives the top where it's the harder step. A layer's loss counts from the intact layer, with any co-reactant apart. It's that of one of the better-held molecules, so a weaker one may go sooner, and the last ones later. A method that has no value for it is given r²SCAN+rVV10's in the fates. Those and the uptakes are a freshly dosed layer's, before any co-reactant. A star marks what is bound to the surface, and ·H a molecule or ligand that has taken up a hydrogen.", "rates": {"about": "Rates are by transition-state theory, from each named method's energies on r²SCAN+rVV10's structures, with a value for each temperature. The spread is the range of the methods' logarithms. rev-vdW-DF2 and optB88-vdW are close kin, so their agreement shows little. Gases are ideal, with their translation, rigid rotation, symmetry number and spin. Calculated vibrations are r²SCAN+rVV10's harmonic ones, of the whole molecule and of the surface's light atoms that it engages. A small imaginary one counts as real, and any under 50 cm⁻¹ is raised to that. Vibrations from the clean face are r²SCAN+rVV10's harmonic ones for the same sort of state without the inhibitor, so they leave out any entropy that crowding takes. Estimated vibrations come from a rule of ours, which turns a gas's rigid motions into soft vibrations and is fitted to calculated ones, so their prefactors are only typical ones. On 919 calculated states, most of them outside that fit, it misses the free energy's thermal part by 12% on average (about 13-fold in a rate at 280 °C), and by far more with bulky ligands, so it's shifted to match a like calculated state where there is one. Every site is taken to cover 0.2 nm², to match the calculated one, to ignore its neighbours and to trap each molecule that strikes it while it's empty. Desorption follows from that by detailed balance. “At once” marks a constant over kT/h, about 10¹³ s⁻¹, where this theory fails and no spread is given. A reaction's rate is how fast an unreacted site is converted for good, if that were its only reaction. A product can fall back until its by-product leaves, or until a further step uses it up, which is assumed to take a second. Only the time that a site spends unreacted is counted, so a rate can exceed that step's. A layer's group that leaves as a molecule counts as lost only once it's in the gas. An H atom that splits off an arriving molecule on a metal is assumed not to return. The rate includes the wait for a molecule, so it can't exceed the collisions, and methods that all reach that limit may still differ on the barrier. Tunnelling, other conformers and a weakly bound molecule's free gliding are left out, so the spread isn't the whole error. These are single steps on an ideal face, and not rates of growth.", "celsius": [150, 250, 350], "pressures_Pa": {"precursor": 10, "inhibitor": 100, "co-reactant": 100}}, "surfaces": {"Cu(111)": {"is": "bare Cu(111)", "work_function_eV": {"r²SCAN+rVV10": 4.93}}, "fluorinated HfO₂": {"is": "amorphous HfO₂ with 6.7 F per nm²", "note": "This is one patch of 1.2 nm² of one glass, whose sites differ from each other and from other patches'.", "slab's_band_edges_from_the_vacuum_eV": {"r²SCAN+rVV10": {"highest_filled": -7.09, "lowest_empty": -2.74}, "HSE06-D3(BJ)": {"highest_filled": -7.78, "lowest_empty": -2.34}}}}, "precursor_on_the_clean_surfaces": {"Cu(111)": {"cell": "0.88 nm², 64 atoms before the gas, 4×4 k-points and 510 eV", "whole_molecule": {"held_by": "4 bonds between its Hf and the face's Cu and 3 bonds between its Cl and the face's Cu", "shortest_distances_Å": {"its Hf to the face's Cu": 2.51, "its Cl to the face's Cu": 2.43}, "its_most_stretched_bond": "Hf–Cl, by 8%", "bader_charge_of_the_bound_molecule_e": -0.3, "binding_energy_eV": {"r²SCAN+rVV10": -1.24, "rev-vdW-DF2": -0.72, "optB88-vdW": -0.78, "spread": "0.52 eV (42%)"}, "vibrations": "calculated", "desorption": {"log10_prefactor_per_second_at_250_C": 16.5, "log10_rate_constant_per_second": {"r²SCAN+rVV10": [3.0, 5.6, 7.4], "rev-vdW-DF2": [9.2, 10.6, 11.6], "optB88-vdW": [8.5, 10.1, 11.1], "spread": [6.2, 5.0, 4.2]}}}, "fastest_reaction_by_r²SCAN+rVV10_at_250_C": {"equation": "HfCl₄ → HfCl₃* + Cl*", "doubts": ["Some of these results are doubtful; see the notes after them."], "sort": "scission of its Hf–Cl bond", "lengths_at_its_top_Å": {"Hf–Cl, parting": 2.95}, "bader_charge_of_the_gas's_atoms_at_its_end_e": -0.21, "reaction_energy_eV": {"r²SCAN+rVV10": -1.19, "rev-vdW-DF2": -0.71, "optB88-vdW": -0.77, "spread": "0.48 eV (40%)"}, "vibrations": "calculated", "log10_prefactor_per_second_at_250_C": 12.8, "notes_on_the_results": {"doubts": ["By r²SCAN+rVV10 at 250 °C its product mostly falls back, so its rate rests on the assumed further step, and would be higher if that is quicker, as when its parts move apart on the metal or one of them desorbs."]}}}, "fluorinated HfO₂": {"cell": "1.19 nm², 97 atoms before the gas, 1×1 k-points and 570 eV", "doubts": ["Some of these results are doubtful; see the notes after them."], "whole_molecule": {"held_by": "2 bonds between its Hf and the face's F and 4 bonds between its Cl and the face's Hf", "shortest_distances_Å": {"its Hf to the face's F": 2.05, "its Cl to the face's Hf": 2.77}, "its_most_stretched_bond": "Hf–Cl, by 11%", "bader_charge_of_the_bound_molecule_e": 0.03, "binding_energy_eV": {"r²SCAN+rVV10": -2.31, "optB88-vdW": -2.01, "HSE06-D3(BJ)": -2.36, "ωB97M-V": -2.4}, "vibrations": "calculated", "desorption": {"log10_prefactor_per_second_at_250_C": 17.5, "log10_rate_constant_per_second": {"r²SCAN+rVV10": [-8.6, -3.6, -0.2], "rev-vdW-DF2": [-1.9, 1.8, 4.3], "optB88-vdW": [-5.0, -0.7, 2.2], "HSE06-D3(BJ)": [-9.2, -4.1, -0.6], "ωB97M-V": [-9.7, -4.5, -1.0], "spread": [7.8, 6.3, 5.3]}}}, "fastest_reaction_by_r²SCAN+rVV10_at_250_C": {"equation": "HfCl₄ → HfCl₃* + Cl*", "doubts": ["Some of these results are doubtful; see the notes after them."], "sort": "scission of its Hf–Cl bond", "lengths_at_its_top_Å": {"Hf–Cl, parting": 2.63, "Hf–F, forming": 2.1, "Cl–Hf, forming": 2.73}, "bader_charge_of_the_gas's_atoms_at_its_end_e": 0.11, "reaction_energy_eV": {"r²SCAN+rVV10": -1.98, "rev-vdW-DF2": -1.43, "optB88-vdW": -1.71, "HSE06-D3(BJ)": -2.06, "ωB97M-V": -2.05, "spread": "0.63 eV (32%)"}, "vibrations": "calculated and estimated", "log10_prefactor_per_second_at_250_C": 12.7, "notes_on_the_results": {"doubts": ["By r²SCAN+rVV10 at 250 °C its product mostly falls back, so its rate rests on the assumed further step, and would be higher if that is quicker.", "Its top has no imaginary vibration among the atoms that were moved, so it's very flat, or needs more of the face to move.", "Its saddle is very loose, or another motion's.", "A path with a saddle 0.15 eV lower was passed over, for its poorer product or its other stages."]}}, "other_reactions": [{"equation": "F* + HfCl₄ → Cl* + HfFCl₃", "doubts": ["Some of these results are doubtful; see the notes after them."], "r²SCAN+rVV10": {"reaction_energy_with_the_by_product_in_the_gas_eV": 0.05}, "notes_on_the_results": {"doubts": ["Its saddle is very loose, or another motion's."]}}], "notes_on_the_results": {"doubts": ["The face has rearranged under the bound molecule, in that 1 of its Hf–F bonds parted. The binding includes that, and no barrier to it was searched for."]}}}, "inhibitor_on_the_clean_surfaces": {"Cu(111)": {"cell": "0.88 nm², 64 atoms before the gas, 4×4 k-points and 510 eV", "whole_molecule": {"held_by": "1 bond between its S and the face's Cu", "shortest_distances_Å": {"its S to the face's Cu": 2.34}, "bader_charge_of_the_bound_molecule_e": 0.05, "binding_energy_eV": {"r²SCAN+rVV10": -1.14, "rev-vdW-DF2": -0.9, "optB88-vdW": -1.0, "spread": "0.24 eV (21%)"}, "vibrations": "calculated", "desorption": {"log10_prefactor_per_second_at_250_C": 17.3, "log10_rate_constant_per_second": {"r²SCAN+rVV10": [4.6, 7.0, 8.7], "rev-vdW-DF2": [7.4, 9.3, 10.6], "optB88-vdW": [6.3, 8.4, 9.9], "spread": [2.8, 2.3, 1.9]}}}, "fastest_reaction_by_r²SCAN+rVV10_at_250_C": {"equation": "BuSH → SBu* + H*, by S–H scission", "doubts": ["Some of these results are doubtful; see the notes after them."], "sort": "scission of its S–H bond", "lengths_at_its_top_Å": {"S–H, parting": 1.67}, "bader_charge_of_the_gas's_atoms_at_its_end_e": -0.68, "reaction_energy_eV": {"r²SCAN+rVV10": -1.89, "rev-vdW-DF2": -1.42, "optB88-vdW": -1.44, "spread": "0.47 eV (25%)"}, "vibrations": "calculated", "log10_prefactor_per_second_at_250_C": 13.1, "notes_on_the_results": {"doubts": ["Its reaction energy is that of a lower form of the product, to which no way was calculated."]}}, "other_reactions": [{"equation": "BuSH → SH* + C₄H₉*", "doubts": ["Some of these results are doubtful; see the notes after them."], "r²SCAN+rVV10": {"reaction_energy_eV": -1.34}, "notes_on_the_results": {"doubts": ["At 250 °C its product mostly falls back.", "Its reaction energy is that of a lower form of the product, to which no way was calculated."]}}]}, "fluorinated HfO₂": {"cell": "1.19 nm², 97 atoms before the gas, 1×1 k-points and 570 eV", "doubts": ["Some of these results are doubtful; see the notes after them."], "whole_molecule": {"held_by": "1 bond between its S and the face's Hf", "shortest_distances_Å": {"its S to the face's Hf": 2.79}, "bader_charge_of_the_bound_molecule_e": 0.13, "binding_energy_eV": {"r²SCAN+rVV10": -1.41, "rev-vdW-DF2": -1.18, "optB88-vdW": -1.4, "HSE06-D3(BJ)": -1.51, "ωB97M-V": -1.39, "spread": "0.33 eV (23%)"}, "vibrations": "calculated", "desorption": {"log10_prefactor_per_second_at_250_C": 18.0, "log10_rate_constant_per_second": {"r²SCAN+rVV10": [2.7, 5.7, 7.6], "rev-vdW-DF2": [5.4, 7.9, 9.5], "optB88-vdW": [2.9, 5.8, 7.7], "HSE06-D3(BJ)": [1.5, 4.7, 6.8], "ωB97M-V": [3.0, 5.9, 7.8], "spread": [3.9, 3.2, 2.7]}}}, "fastest_reaction_by_r²SCAN+rVV10_at_250_C": {"equation": "F* + BuSH → SBu* + HF", "sort": "condensation of its S–H with the face's F", "lengths_at_its_top_Å": {"H–S, parting": 2.56, "H–F, forming": 0.94, "S–Hf, forming": 2.88}, "desorption_barrier_of_the_by_product_eV": {"r²SCAN+rVV10": 1.19, "rev-vdW-DF2": 1.07, "optB88-vdW": 1.14, "HSE06-D3(BJ)": 1.03, "ωB97M-V": 1.09, "spread": "0.16 eV (13%)"}, "vibrations": "calculated", "log10_prefactor_per_second_at_250_C": 12.7, "notes_on_the_results": {"doubts": ["Bonds other than its own changed too, and the energies include that."]}}, "other_reactions": [{"equation": "BuSH → SBu* + H*, by S–H scission", "r²SCAN+rVV10": {"reaction_energy_eV": -0.6}, "notes_on_the_results": {"doubts": ["At 250 °C its product mostly falls back."]}}], "notes_on_the_results": {"doubts": ["The face has rearranged under the bound molecule, in that 1 of its Hf–F bonds parted. The binding includes that, and no barrier to it was searched for."]}}}, "inhibitor_layers": {"Cu(111)": {"form": "a layer of C₄H₉S from BuSH, held by S–Cu bonds (BuSH → C₄H₉S* + ½ H₂)", "molecules_in_the_cell": 9, "molecules_per_nm2": 6.1, "height_Å": 7.9, "bonds_to_the_face": {"S–Cu": {"for_each_molecule": 3.0, "mean_Å": 2.31}}, "share_of_the_face_hidden_from_above": 0.97, "widest_opening_from_above_Å": 0.4, "widest_opening_with_one_missing_Å": 2.2, "energy_of_adding_the_first_eV": {"r²SCAN+rVV10": -1.59, "rev-vdW-DF2": -1.2, "optB88-vdW": -1.23, "spread": "0.39 eV (25%)"}, "loss_by_heat": {"equation": "C₄H₉S* → C₄H₉* + S*", "doubts": ["Some of these results are doubtful; see the notes after them."], "reaction_energy_eV": {"r²SCAN+rVV10": 1.39, "rev-vdW-DF2": 1.29, "optB88-vdW": 1.25, "spread": "0.14 eV (10%)"}, "vibrations": "calculated and estimated", "log10_rate_of_crossing_its_top_per_molecule_per_second": {"r²SCAN+rVV10": [-5.1, -1.6, 0.7], "rev-vdW-DF2": [-3.7, -0.5, 1.7], "optB88-vdW": [-3.4, -0.3, 1.9], "spread": [1.7, 1.3, 1.2]}, "notes_on_the_results": {"doubts": ["By r²SCAN+rVV10 at 250 °C its product mostly falls back, so its rate of crossing is an upper limit on its decomposing by this path.", "In C₄H₉S* → C₄H₉* + S* nothing was followed to the gas. Its products lie where the path ended, which may be far above their lowest places. So the molecule may decompose nearly as fast as it crosses that top."]}}, "loss_by_H₂O": {"equation": "C₄H₉S* + H₂O → BuSH + OH*", "doubts": ["Some of these results are doubtful; see the notes after them."], "reaction_energy_with_the_by_product_in_the_gas_eV": {"rev-vdW-DF2": 1.65, "optB88-vdW": 1.76}, "the_same_with_the_product_settled_to_a_lower_form_which_the_rates_do_not_use_eV": {"r²SCAN+rVV10": 1.51, "rev-vdW-DF2": 1.42, "optB88-vdW": 1.52, "spread": "0.10 eV (7%)"}, "vibrations": "calculated", "notes_on_the_results": {"doubts": ["A stretch of its way has no located saddle, and a higher one may lie there.", "This is of H₂O's binding. No bound state of the whole molecule was found."]}}}, "fluorinated HfO₂": {"form": "a layer of C₄H₉S from BuSH, held by S–Hf bonds, in place of some of the face's F (BuSH + F* → C₄H₉S* + HF)", "doubts": ["Some of these results are doubtful; see the notes after them."], "molecules_in_the_cell": 5, "molecules_per_nm2": 4.2, "height_Å": 4.4, "bonds_to_the_face": {"S–Hf": {"for_each_molecule": 1.8, "mean_Å": 2.61}}, "share_of_the_face_hidden_from_above": 0.96, "widest_opening_with_one_missing_Å": 3.6, "energy_of_adding_the_first_eV": {"r²SCAN+rVV10": 0.01, "rev-vdW-DF2": 0.11, "optB88-vdW": -0.01, "HSE06-D3(BJ)": -0.28, "ωB97M-V": 0.0, "spread": "0.39 eV"}, "loss_by_heat": {"equation": "C₄H₉S* → C₄H₈ + S* + H*", "doubts": ["Some of these results are doubtful; see the notes after them."], "reaction_energy_with_the_by_product_in_the_gas_eV": {"r²SCAN+rVV10": 1.72, "rev-vdW-DF2": 1.67, "optB88-vdW": 1.88, "HSE06-D3(BJ)": 1.85, "ωB97M-V": 1.86, "spread": "0.21 eV (12%)"}, "vibrations": "calculated", "log10_rate_per_molecule_per_second": {"r²SCAN+rVV10": [-12.7, -7.7, -4.4], "rev-vdW-DF2": [-11.2, -6.5, -3.4], "optB88-vdW": [-11.5, -6.8, -3.6], "HSE06-D3(BJ)": [-14.2, -8.9, -5.4], "ωB97M-V": [-17.3, -11.5, -7.5], "spread": [6.1, 5.0, 4.1]}, "notes_on_the_results": {"doubts": ["The layer is crowded, in that its weakest molecule gains 0.7 eV less than a lone one in r²SCAN+rVV10. Any one molecule's loss can relieve that, so a fast loss may only thin the layer."]}}, "notes_on_the_results": {"doubts": ["By r²SCAN+rVV10 this form wouldn't be taken up in 100 s at 100 Pa and then stay for a second, between 100 and 300 °C, so the layer may not form.", "At 200 °C, with the inhibitor at 100 Pa and what it gives off at 0.1 Pa, this layer's free energy is about 2.4 eV a cell above that of the clean face, by r²SCAN+rVV10 and a lone molecule's thermal terms. So it would fill only with more of the inhibitor, or less of that gas.", "Its first molecule's energy is +0.01 eV in r²SCAN+rVV10, where the separate calculation of its reactions on the clean face gave +0.52, at another site or in another pose or cell."]}}}, "precursor_on_a_full_layer": {"Cu(111)": {"note": "These take the layer as given, though r²SCAN+rVV10 doesn't show it to stay at 350 °C.", "cell": "1.48 nm², with 234 atoms in the slab and its layer, 2×2 k-points and a cutoff of 510 eV", "whole_molecule": {"held_by": "no bond or hydrogen bond, going by distances", "shortest_distances_Å": {"its Hf to an inhibitor's H": 2.91}, "height_of_its_Hf_above_the_undisturbed_layer's_highest_heavy_atom_Å": 3.7, "bader_charge_of_the_bound_molecule_e": -0.02, "binding_energy_eV": {"r²SCAN+rVV10": -0.3, "rev-vdW-DF2": -0.29, "optB88-vdW": -0.44, "spread": "0.15 eV (50%)"}, "vibrations": "estimated", "desorption": {"log10_rate_constant_per_second": {"r²SCAN+rVV10": ["at once", "at once", "at once"], "rev-vdW-DF2": ["at once", "at once", "at once"], "optB88-vdW": [12.5, "at once", "at once"]}}}, "fastest_reaction_by_r²SCAN+rVV10_at_250_C": {"equation": "HfCl₄ → HfCl₃* + Cl*", "doubts": ["Its way in between the inhibitors wasn't followed all the way from the gas, and may have a higher point.", "Some of these results are doubtful; see the notes after them."], "sort": "scission of its Hf–Cl bond", "lengths_at_its_top_Å": {"Hf–Cl, parting": 3.44}, "vibrations": "from the clean face and estimated", "log10_prefactor_per_second_at_250_C": 12.7, "notes_on_the_results": {"doubts": ["Its product is a neutral HfC₄H₉SCl₃ with no bond to the face or the layer, which could desorb. That wasn't calculated, so its rate isn't that of anything's staying, and leaves out any escape before that product falls back.", "The search moved inhibitors by up to 2.3 Å across the face, and the energies include that. No barrier to those moves was calculated, so the layer may block more than this shows.", "Other bonds changed too, or an inhibitor was pushed up, and the energies include that."]}}}, "fluorinated HfO₂": {"note": "These take the layer as given, though r²SCAN+rVV10 doesn't show it to stay at 150 or 250 or 350 °C.", "cell": "1.19 nm², with 162 atoms in the slab and its layer, 1×1 k-points and a cutoff of 570 eV", "whole_molecule": {"held_by": "bonding of its Hf to an inhibitor's S and bonding of its Cl to the face's Hf", "shortest_distances_Å": {"its Cl to the face's Hf": 2.73, "its Hf to an inhibitor's S": 2.67}, "height_of_its_Hf_above_the_undisturbed_layer's_highest_heavy_atom_Å": -2.3, "bader_charge_of_the_bound_molecule_e": -0.16, "binding_energy_eV": {"r²SCAN+rVV10": -1.36, "rev-vdW-DF2": -1.16, "optB88-vdW": -1.35, "HSE06-D3(BJ)": -1.6, "ωB97M-V": -1.45, "spread": "0.44 eV (32%)"}, "vibrations": "estimated", "desorption": {"log10_prefactor_per_second_at_250_C": 17.9, "log10_rate_constant_per_second": {"r²SCAN+rVV10": [2.5, 5.5, 7.5], "rev-vdW-DF2": [4.9, 7.4, 9.1], "optB88-vdW": [5.6, 7.5], "HSE06-D3(BJ)": [-0.4, 3.2, 5.5], "ωB97M-V": [1.5, 4.6, 6.8]}}}, "other_reactions": [{"equation": "F* + HfCl₄ → Cl* + HfFCl₃", "doubts": ["Some of these results are doubtful; see the notes after them."], "r²SCAN+rVV10": {"reaction_energy_with_the_by_product_in_the_gas_eV": 0.19}, "notes_on_the_results": {"doubts": ["The surface without what leaves was built afresh from the undisturbed layer, which gave a lower form than the search's own. No path to that form was searched."]}}]}}, "precursor_on_a_layer_with_one_molecule_missing": {"Cu(111)": {"note": "These take the layer as given, though r²SCAN+rVV10 doesn't show it to stay at 350 °C.", "cell": "1.48 nm², with 220 atoms in the slab and its layer, 2×2 k-points and a cutoff of 510 eV", "not_searched": ["The products of scission of its Hf–Cl bond didn't keep their bonds as DFT relaxed them."], "whole_molecule": {"held_by": "no bond or hydrogen bond, going by distances", "shortest_distances_Å": {"its Hf to an inhibitor's H": 3.04}, "height_of_its_Hf_above_the_undisturbed_layer's_highest_heavy_atom_Å": 1.5, "bader_charge_of_the_bound_molecule_e": 0.01, "binding_energy_eV": {"r²SCAN+rVV10": -0.52, "rev-vdW-DF2": -0.45, "optB88-vdW": -0.69, "spread": "0.24 eV (46%)"}, "vibrations": "estimated", "desorption": {"log10_prefactor_per_second_at_250_C": 16.5, "log10_rate_constant_per_second": {"r²SCAN+rVV10": [11.6, 12.6, "at once"], "rev-vdW-DF2": [12.4, "at once", "at once"], "optB88-vdW": [9.6, 10.9, 11.8], "spread": [2.8, null, null]}}}}, "fluorinated HfO₂": {"note": "These take the layer as given, though r²SCAN+rVV10 doesn't show it to stay at 150 or 250 or 350 °C.", "cell": "1.19 nm², with 149 atoms in the slab and its layer, 1×1 k-points and a cutoff of 570 eV", "whole_molecule": {"held_by": "bonding of its Hf to the face's F", "shortest_distances_Å": {"its Hf to the face's F": 2.17}, "height_of_its_Hf_above_the_undisturbed_layer's_highest_heavy_atom_Å": -1.8, "bader_charge_of_the_bound_molecule_e": -0.03, "binding_energy_eV": {"r²SCAN+rVV10": -1.22, "rev-vdW-DF2": -0.99, "optB88-vdW": -1.26, "HSE06-D3(BJ)": -1.35, "ωB97M-V": -1.31, "spread": "0.36 eV (30%)"}, "vibrations": "estimated", "desorption": {"log10_prefactor_per_second_at_250_C": 17.9, "log10_rate_constant_per_second": {"r²SCAN+rVV10": [4.1, 6.8, 8.6], "rev-vdW-DF2": [6.9, 9.0, 10.4], "optB88-vdW": [3.7, 6.4, 8.3], "HSE06-D3(BJ)": [5.6, 7.5], "ωB97M-V": [3.1, 5.9, 7.9]}}}, "other_reactions": [{"equation": "HfCl₄ → HfCl₃* + Cl*", "doubts": ["Some of these results are doubtful; see the notes after them."], "r²SCAN+rVV10": {"reaction_energy_eV": -1.07}, "notes_on_the_results": {"doubts": ["At 250 °C its product mostly falls back.", "Its saddle wasn't followed down to the reactants and the products.", "Other bonds changed too, or an inhibitor was pushed up, and the energies include that."]}}, {"equation": "[C₄H₉S]* + HfCl₄ → Cl* + [C₄H₉S]HfCl₃, where the inhibitor's group is in square brackets", "doubts": ["Some of these results are doubtful; see the notes after them."], "r²SCAN+rVV10": {"reaction_energy_with_the_by_product_in_the_gas_eV": 0.77}, "notes_on_the_results": {"doubts": ["Its saddle wasn't followed down to the reactants and the products.", "Its product is a lower form that another search met, perhaps at another place, and no path to that form was searched.", "The search took the layer to a lower form. Relaxed alone in r²SCAN+rVV10, it lies 0.09 eV lower for the surface without what leaves, and that energy counts from it. No barrier to the layer's change was calculated.", "Other bonds changed too, or an inhibitor was pushed up, and the energies include that."]}}]}}, "comparison": {"about": "These are calculated steps on ideal slabs, and no forecast of whether or where a film grows, even where the methods agree. A rule that we built on such steps called 22 of 50 published cases of selective deposition rightly (44%), where always saying “no selectivity” gets 25. What follows comes from the same states as the rates above. The precursor's uptake is how often an empty site gains it for at least a second. Where the bound molecule stays that long, every collision is assumed to count, less any that a calculated saddle before that state turns back. Otherwise it's the collisions times the chance of its likeliest reaction that leaves its central atom there. It has a range where a product can fall back or carry that atom off, or where the whole molecule, if it ignored its neighbours, would fill most sites but leaves within a second, as the further step that uses that state up takes a second or no time. Where r²SCAN+rVV10 has a by-product leave within that second, its calculated exit is the further step, and gives no range. By our own criterion the inhibitor stays where a lone molecule takes the layer's form within 100 s at 100 Pa, and then can't return to the gas within a second. A form that loses an H to a metal, or an acidic one to a bare metallic nitride's N or a metal's adsorbed O (whose hop to the metal is assumed), stays instead unless it's over 0.2 eV uphill in free energy, with that H adsorbed or gone as H₂ at 0.1 Pa, and always where we lack the H's energy. The layer is then taken to be complete, unless heat removes one of its molecules, or takes one over the top of a scission on a metal (other than a β hydrogen's), within a second, which may only thin it, and the precursor then has no rate. Nor has it where a form that wouldn't last crosses such a top, or loses one of two fragments other than H, sooner than it returns to the gas. Otherwise, where no form stays the surface is taken to be clean, though a few molecules may still break there, and where only another form does, whose layer wasn't calculated, the precursor has no rate. A layer is full by our own cut-off on what a further molecule gains, and a missing molecule's site is as it was before the inhibitor came. Further bonds, cross-links and reactions of a molecule's leftover ligands are left out, and only a few sorts of loss were searched. A form that has given off a by-product is assumed not to return, though on a hydroxylated oxide it might, by taking a neighbouring OH's proton.", "the_inhibitor's_fate": {"Cu(111)": {"r²SCAN+rVV10": ["stays", "stays", "may decompose"], "rev-vdW-DF2": ["stays", "stays", "may decompose"], "optB88-vdW": ["stays", "stays", "thins or decomposes"]}, "fluorinated HfO₂": {"r²SCAN+rVV10": ["doesn't stay by the paths that were found", "has no known fate (its layer's energies and a lone molecule's disagree)", "has no known fate (its layer's energies and a lone molecule's disagree)"], "rev-vdW-DF2": ["doesn't stay by the paths that were found", "doesn't stay by the paths that were found", "doesn't stay by the paths that were found"], "optB88-vdW": ["doesn't stay by the paths that were found", "doesn't stay by the paths that were found", "doesn't stay by the paths that were found"], "HSE06-D3(BJ)": ["doesn't stay by the paths that were found", "stays but may not fill its layer", "stays but may not fill its layer"], "ωB97M-V": ["doesn't stay by the paths that were found", "has no known fate (its layer's energies and a lone molecule's disagree)", "stays only if its by-product can't return"]}}, "log10_of_the_precursor's_uptake_on_Cu(111)_over_that_on_fluorinated HfO₂": {"without the inhibitor": {"r²SCAN+rVV10": ["-3.0 to 0.0", "-5.5 to 0.0", "-7.2 to 0.0"], "rev-vdW-DF2": ["-8.8 to 0.0", "-10.2 to 5.0", "-11.1 to 6.9"], "optB88-vdW": ["-8.1 to 0.0", "-9.6 to 0.0", "-10.6 to 4.7"], "spread": [5.8, 5.0, 6.9]}}, "at_250_C": {"the inhibitor": "By r²SCAN+rVV10, on Cu(111) the inhibitor stays, and on fluorinated HfO₂ it has no known fate (its layer's energies and a lone molecule's disagree). On Cu(111) heat breaks up a better-held molecule of the layer in very roughly 10^2 s (C₄H₉S* → C₄H₉* + S*, +1.4 eV), though its fragments lie so high, where its path ended, that they would nearly always rejoin. What that leaves can differ from the calculated gap. On fluorinated HfO₂ the inhibitor would react in about 10^3.4 s, so a longer dose or a slightly lower barrier would leave some of it. By rev-vdW-DF2 and optB88-vdW, on fluorinated HfO₂ it doesn't stay by the paths that were found. By HSE06-D3(BJ), on fluorinated HfO₂ it stays but may not fill its layer.", "without the inhibitor": "By r²SCAN+rVV10, on Cu(111) the precursor is taken up by reacting (HfCl₄ → HfCl₃* + Cl*), at about 10^-1 s⁻¹, or at about 10^4 s⁻¹ if that product, which can fall back, is used up at once. On fluorinated HfO₂ the precursor binds by 2.3 eV and stays, and is assumed to be taken up at every collision, which is an upper limit, as any barrier on its way in is left out. On fluorinated HfO₂ the face has to rearrange to reach its bound state. On fluorinated HfO₂ the precursor also reacts and leaves again (F* + HfCl₄ → Cl* + HfFCl₃), at about 10^-3 s⁻¹, which doesn't deposit its central atom but changes the face. Its calculated uptake is left undecided between the two by all 3 methods."}}, "run_times": {"about": "Measured hours of all the calculations that this pair draws on, most of which other records share. A card is a GPU.", "programs": ["dft", "dft", "PET-MAD-S 1.6.0", "dft-python", "simple-dftd3 1.7"], "r²SCAN+rVV10": {"core_hours": 1319.95}, "rev-vdW-DF2": {"core_hours": 203.01}, "optB88-vdW": {"core_hours": 207.68}, "HSE06-D3(BJ)": {"core_hours": 215.96}, "ωB97M-V": {"core_hours": 855.25}, "searches, and other runs": {"core_hours": 1036.19, "card_hours": 0.35}}}